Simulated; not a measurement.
{"formula": "ZnGa2O4", "space_group": "Imma", "property": "point defect", "of": {"defect": "interstitial Zn"}, "method": {"name": "HSE06 supercell at one k-point, with the atoms held where r²SCAN left them after a search in PBEsol, and corrected for its size", "program": "VASP 6.6.1, with our DFT code for the band gap and the permittivities, and pydefect 0.10.1 for the correction"}, "notes": ["Charges from +2 to 0 were calculated, in a supercell of 84 atoms whose images lie 10.2 Å apart. There, at one mean-value k-point, away from Γ, VASP relaxed six defect structures with PBEsol, and then, with r²SCAN, the best at each charge that the defect held. A relaxation stops, often at its first step in the second functional, once it is predicted to gain under 4 meV more in the first or 8 meV in the second, and that gain is counted. One that runs out of steps may have up to 50 meV left. The size correction (after Kumagai and Oba) uses a static permittivity of 10.8 to 11.9 by axis.", "Only its likeliest places were calculated, so a lower one may have been missed. Only the nearest neighbours are listed, so longer bonds may be left out.", "The remaining notes are on the crystal's structure and ground state.", "The gap of an oxide of Zn, Cd, In or tetravalent Sn in r²SCAN is often half the real one."], "caution": "Some of these results are doubtful; see the notes after them.", "structure": {"cell": {"a": 5.811, "b": 5.934, "c": 8.328}, "sites": [["Zn", "4c", 0.25, 0.25, 0.25], ["Ga", "4a", 0, 0, 0], ["Ga", "4e", 0, 0.25, 0.6347], ["O", "8h", 0, 0.005, 0.2354], ["O", "8i", 0.2352, 0.25, 0.9979]], "relaxed_in": "r²SCAN", "starting_structure": "a guess, made by putting other elements into another crystal's structure, and relaxing or resizing it with learned potentials"}, "values": {"host_band_gap_eV": 3.36, "stable_charges": [2, 1, 0], "further_charges_may_be_stable": true, "transition_levels": [{"charges": "+2/+1", "above_valence_band_eV": 3.25, "below_conduction_band_eV": 0.11, "kind": "shallow donor"}, {"charges": "+1/0", "above_valence_band_eV": 3.34, "below_conduction_band_eV": 0.03, "kind": "shallow donor"}]}, "ground_state": {"method": "r²SCAN", "program": "our DFT code", "energy_above_hull_meV_per_atom": 57, "magnetic_order": "none"}, "notes_on_the_results": {"notes": ["VASP then ran HSE06 on three of the defect's structures and on the perfect cell, with the atoms held. Those are the states that were stable in r²SCAN or might become so, and the hybrid hasn't tested any other charge. The valence-band top is the perfect cell's highest level, moved by r²SCAN's step from its k-point to the true top, and the gap of 3.4 eV is HSE06's by our DFT code.", "As the Fermi level rises through the gap, the defect's charge goes from +2 to +1, then 0. (+2/+1) is shallow: no deeper state of its electron was found, and a hydrogen-like model with a calculated band mass of 0.26 free-electron masses binds it by roughly 0.11 eV. (+1/0) is shallow: no deeper state of its electron was found, and a hydrogen-like model with a calculated band mass of 0.26 free-electron masses binds it by roughly 0.027 eV. No negative state was found to be stable in the gap.", "Counting from the valence-band top, the study from r²SCAN's energies, in the same gap, has (+2/+1) shallow, about 0.11 eV from the conduction-band bottom by a hydrogen-like model; (+1/0) shallow, about 0.027 eV from the conduction-band bottom by a hydrogen-like model.", "At a charge of +2, it has 4 O at 1.91 Å.", "No run was made at a negative charge, since the search stops where PBEsol shows no level of the defect's own for more electrons, so such a state isn't ruled out.", "These further numbers aren't settled. Another state at a charge of +1 isn't counted, since a carrier has a wide orbital, which in so small a cell gains too much by exchange with itself. If it is counted, then by HSE06's own states, at +2 and +1, (+2/+1) lies 0.38 eV inside the conduction band. The energy of so spread an electron depends on the cell. At its one k-point, the perfect crystal's lowest empty level lies 1.15 eV above the conduction-band bottom, and the electron gains up to 0.15 eV by exchange with itself.", "A shallow level's depth isn't the hybrid's own, since the model takes its mass and permittivity from the study in r²SCAN. HSE06 often makes so wide a gap too narrow, by a few tenths of an eV or, in the widest, by over 2 eV, so levels may lie further from one edge or both than is given, and one just inside the true gap may be missed.", "The remaining notes are on the crystal's structure and ground state.", "The crystal lies 57 meV per atom above another structure of this formula, one from the Materials Project in space group Fd-3m."], "on_the_method": {"known_error": "This sort of defect wasn't checked systematically, but donors' levels deeper than 0.1 eV were 0.3 eV from measured ones on average, and anion vacancies' 0.5 eV."}}, "run_times": {"this_property": ["Our DFT code, r²SCAN single point (14 atoms, 4×4×4 k-mesh): 8 s on 4 vCPUs (AMD EPYC).", "Our DFT code, HSE06 single point (14 atoms, 4×4×4 k-mesh): 16 s on 16 vCPUs (AMD EPYC).", "Our DFT code, r²SCAN single point with band energies (14 atoms, 5×5×5 k-mesh, bands at 4 k-points): 12 s on 4 vCPUs (AMD EPYC).", "Our DFT code, r²SCAN DFPT Γ-point phonons, permittivity and Born charges with their ground state (14 atoms, 5×5×5 k-mesh, further k-points of its own for the field's response): 43 s on 16 vCPUs (AMD EPYC).", "pydefect, finite-size charge corrections, 11 runs: 2 to 4 s each on 4 vCPUs, summing to 25 s.", "Its runs, timed or not, include those on the perfect crystal, and the semilocal search for the defect's structures."]}}